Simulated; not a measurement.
{"formula": "PbGdAuTe3", "space_group": "Cmcm", "property": "orbital make-up of the electronic states", "method": {"name": "r²SCAN+rVV10, with Löwdin's projections of the states", "program": "our DFT code", "known_error": "In our tests on 61 crystals, our DFT code and VASP agreed within 0.05 eV on a centre and 1 point on a share nine times in ten, but another choice of orbitals often changes a share by 10 to 60% of itself, and typically moves a centre by 0.1 eV, or by 0.3 for an early metal's d and 0.7 for a metal's p."}, "notes": ["Our DFT code projects the states on free atoms' orbitals, made orthogonal by Löwdin's method, and our own script averages over energy, so counts and shares are approximate.", "A shell's centre is the mean energy of the middle 80% of its filled states, over all its element's atoms, and its marks are the means around their 10% and 90% points. Its count includes its share of the bonds, so a formally empty shell has one too.", "r²SCAN puts Gd's filled 4f states about 3 eV too high, and its empty ones too low.", "The shares of the highest filled and the lowest empty state are means over any states that are degenerate with them. Those within 0.3 eV can differ, since a flatter band nearby can outweigh that state.", "The rest of the states lies in shells that aren't named, such as most elements' outer s, or in no orbital, as between the atoms. Most metals' empty p shells aren't projected on, so their neighbours' counts and shares take in part of that weight.", "The d shell of Gd is wide enough to take in part of the neighbours' states, so its weight in the filled states can be too high.", "The remaining notes are on the crystal's structure and ground state.", "Without spin–orbit coupling, the gap in r²SCAN+rVV10 of a compound of Pb, Bi or Po can be far wider than the real one, as it is in PbTe and Bi₂Te₃.", "With spin–orbit coupling a gap in r²SCAN+rVV10 is usually too narrow, so it needn't be nearer the real one than the gap without.", "r²SCAN+rVV10 can choose the wrong magnetic order, or give one to a crystal that really has none."], "caution": "The crystal's structure or ground state is in some doubt; see the notes after the results.", "values": {"filled_shells": {"Pb 6s": {"electrons_per_atom": 2.0, "centre_eV": -8.28, "lower_mark_eV": -10.3, "upper_mark_eV": -3.3}, "Pb 6p": {"electrons_per_atom": 1.7, "centre_eV": null, "lower_mark_eV": null, "upper_mark_eV": -1.6}, "Gd 5d": {"electrons_per_atom": 2.0, "centre_eV": null, "lower_mark_eV": null, "upper_mark_eV": -1.1}, "Gd 4f": {"electrons_per_atom": 7.1, "centre_eV": -5.68, "lower_mark_eV": -5.7, "upper_mark_eV": -5.6}, "Au 5d": {"electrons_per_atom": 9.7, "centre_eV": -4.42, "lower_mark_eV": -5.1, "upper_mark_eV": -2.2}, "Te 5s": {"electrons_per_atom": 1.8, "centre_eV": -11.31, "lower_mark_eV": -12.0, "upper_mark_eV": -7.8}, "Te 5p": {"electrons_per_atom": 4.5, "centre_eV": -2.73, "lower_mark_eV": -5.2, "upper_mark_eV": -0.9}}, "shares_within_0.3_eV_of_the_valence_band_top_percent": {"Te 5p": 72, "Au 5d": 14, "Pb 6p": 5, "Gd 5d": 4, "Gd 4f": 2, "Pb 6s": 1, "the rest": 2}, "shares_within_0.3_eV_of_the_conduction_band_bottom_percent": {"Pb 6p": 45, "Gd 5d": 19, "Te 5p": 16, "Au 5d": 3, "Gd 4f": 2, "Pb 6s": 1, "the rest": 14}, "shares_of_the_highest_filled_state_percent": {"Te 5p": 79, "Au 5d": 14, "Gd 4f": 4, "Pb 6p": 1, "the rest": 2}, "shares_of_the_lowest_empty_state_percent": {"Pb 6p": 45, "Gd 5d": 20, "Te 5p": 14, "Au 5d": 4, "the rest": 16}}, "structure": {"cell": {"a": 4.306, "b": 14.718, "c": 11.225}, "sites": [["Pb", "4c", 0, 0.2276, 0.25], ["Gd", "4a", 0, 0, 0], ["Au", "4c", 0, 0.5303, 0.25], ["Te", "4c", 0, 0.9073, 0.25], ["Te", "8f", 0, 0.353, 0.5568]], "relaxed_in": "r²SCAN+rVV10", "starting_structure": "a calculated one from the Open Quantum Materials Database"}, "ground_state": {"method": "r²SCAN+rVV10", "program": "our DFT code", "energy_above_hull_meV_per_atom": 34, "magnetic_order": "antiferromagnetic", "kind_of_order_is_decided_in_this_method": false}, "notes_on_the_results": {"notes": ["Part of Pb 6p lies far down, among the s bands, which pull its lower mark down to −10.6 eV, and can pull its centre too, which comes out at −4.05 eV, so neither is given as a value.", "Part of Gd 5d lies far down, among the s bands, which pull its lower mark down to −9.8 eV, and can pull its centre too, which comes out at −3.21 eV, so neither is given as a value.", "Energies are from the valence-band top, and states are counted down to −12 eV, or −17 for Pb 6s, Pb 6p, Gd 5d, Te 5s and Te 5p. A shell may have gaps between its marks, so its centre is a mean and needn't be a level. Weight in a distant band can pull a mark far out, and the centre too.", "These states are calculated without spin–orbit coupling, which would split Au 5d, Gd 4f, Pb 6p and Te 5p, and could mix or swap the make-up of the band edges.", "The remaining notes are on the crystal's structure and ground state.", "The magnetic order is undecided, since the lowest states are too close to rank with confidence.", "The gap depends on the order: in r²SCAN+rVV10 and on the same k-points, another state, with a net moment of 7.0 μB per formula unit, has a gap that is 0.11 eV narrower."]}, "run_times": {"this_property": ["Our DFT code, r²SCAN+rVV10 single point with density of states (24 atoms, 63 k-points, 260-point k-mesh for the density of states, spin-polarised): 6.8 min on 16 vCPUs (Intel Xeon)."]}}